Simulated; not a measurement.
{"formula": "NaGeAs3", "space_group": "P2_1/m", "property": "electric field gradients and quadrupole couplings", "method": {"name": "r²SCAN+rVV10", "program": "dft", "known_error": "In our tests on 74 crystals, 83 quadrupole couplings of various elements lay typically 10% from the measured ones, and within 25% four times in five, though small ones can be far off."}, "notes": ["The gradients are for atoms at rest. Vzz is the tensor's principal value of largest size. A coupling is the size of eQVzz/h, for the isotope's tabulated quadrupole moment Q (Stone, IAEA, INDC(NDS)-0833, 2021). A site's number counts its element's sites in the structure's order."], "caution": "The crystal's structure or ground state is in some doubt; see the notes after the results.", "values": {"sites": {"Na": {"Vzz_1e21_V_per_m2": -0.84, "asymmetry": 0.17, "isotope": "23Na", "quadrupole_coupling_size_MHz": 2.12, "highest_NQR_line_MHz": 1.06}, "Ge": {"Vzz_1e21_V_per_m2": -10.5, "asymmetry": 0.07, "isotope": "73Ge", "quadrupole_coupling_size_MHz": 50.0, "highest_NQR_line_MHz": 8.33}, "As1": {"Vzz_1e21_V_per_m2": -20.2, "asymmetry": 0.44, "Vzz_axis": "at 80° to its shortest bond (to As)", "isotope": "75As", "quadrupole_coupling_size_MHz": 152, "highest_NQR_line_MHz": 78.2}, "As2": {"Vzz_1e21_V_per_m2": -19.0, "asymmetry": 0.56, "Vzz_axis": "at 78° to its shortest bond (to As)", "isotope": "75As", "quadrupole_coupling_size_MHz": 143, "highest_NQR_line_MHz": 74.9}}}, "structure": {"cell": {"a": 5.061, "b": 7.374, "c": 6.669, "beta": 104.13}, "sites": [["Na", "2e", 0.0211, 0.25, 0.0154], ["Ge", "2e", 0.4945, 0.25, 0.6969], ["As", "2e", 0.5395, 0.25, 0.3323], ["As", "4f", 0.1507, 0.002, 0.6757]], "relaxed_in": "r²SCAN+rVV10", "starting_structure": "a calculated one from the Alexandria database"}, "ground_state": {"method": "r²SCAN+rVV10", "program": "dft", "energy_above_hull_meV_per_atom": 29, "magnetic_order": "none"}, "notes_on_the_results": {"notes": ["By Löwdin's projections, As1's p orbital along the axis of Vzz holds 1.39 electrons, and the two across it 1.00 each on average; As2's p orbital along the axis of Vzz holds 1.40 electrons, and the two across it 1.03 each on average. These counts move charge from anions to cations, so they compare only between sites with like neighbours, and to about 0.03 electron. In our tests such counts followed large changes of a gradient, but not always those of about 10%.", "The remaining notes are on the crystal's structure and ground state.", "In r²SCAN+rVV10, a gap as narrow as this crystal's is often half the real one, or less."]}, "run_times": {"this_property": ["r²SCAN+rVV10 single point with electric field gradients (10 atoms, 168 k-points): 10 s on 16 vCPUs (Intel Xeon).", "r²SCAN+rVV10 single point (10 atoms, 168 k-points): 22 s on 16 vCPUs (Intel Xeon).", "Together these used 8.5 vCPU-minutes."]}}